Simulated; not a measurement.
{"formula": "Cs3Ce2YS6", "space_group": "C2/m", "property": "effective masses", "method": {"name": "r²SCAN+rVV10 without spin–orbit coupling or phonons, as the bare bands' conductivity masses, averaged over each edge's carriers at 300 K", "program": "The DFT code and BoltzTraP2 26.3.1", "known_error": "We have no test on magnets or on bands as narrow as its holes', whose masses depend strongly on the functional, and whose real carriers often hop as small polarons."}, "notes": ["A carrier's mass is the harmonic mean over directions.", "The distance to the next band is the least at one k-point, among the states within 0.1 eV of the edge.", "A density-of-states mass is that of one band with both spins which would hold as many carriers.", "The moments are held in their order, which a real crystal may have lost at 300 K. Another order, even of nearly the same energy, can halve or double a heavy mass.", "Values are capped at 50 mₑ. A heavier mass is only rough, and the interpolation's noise can make it far too light.", "Coordinates of k are in the reciprocal axes of the conventional cell.", "The remaining notes are on the crystal's structure and ground state.", "r²SCAN leaves the 4f electron of trivalent Ce at the Fermi level, which can make an insulator a metal. A partly filled 4f shell has several states in r²SCAN, and a calculation can end in one that is up to 0.1 eV per atom above the lowest.", "Beside the open 4f shell of trivalent Ce, Eu or Yb, the gap in r²SCAN+rVV10 usually opens at the 4f levels, and was 4 to 8 times too narrow in our tests on five oxides.", "r²SCAN+rVV10 can choose the wrong magnetic order, or give one to a crystal that really has none."], "caution": "Some of these results are doubtful; see the notes after them.", "structure": {"cell": {"a": 7.261, "b": 12.575, "c": 8.383, "beta": 106.78}, "sites": [["Cs", "2a", 0, 0, 0], ["Cs", "4g", 0, 0.3317, 0], ["Ce", "4h", 0, 0.1665, 0.5], ["Y", "2d", 0, 0.5, 0.5], ["S", "4i", 0.2386, 0, 0.6867], ["S", "8j", 0.2238, 0.3381, 0.6858]], "relaxed_in": "r²SCAN+rVV10", "starting_structure": "a calculated one from the Alexandria database"}, "values": {"electron_mass_mₑ": 0.63, "electron_masses_by_direction_mₑ": {"along b": 0.62, "at 8° from a": 0.63, "at 8° from the normal to the ab plane": 0.66}, "electron_density_of_states_mass_mₑ": 0.87, "effective_density_of_conduction_states_at_300_K_per_cm3": 2e+19, "conduction_bottom_at": "zone-boundary point k = (0, 1, 0)", "distance_to_the_next_conduction_band_of_its_spin_eV": 0.25, "distance_to_the_conduction_bottom_of_the_other_spin_eV": 0.09, "hole_mass_mₑ": "over 50", "hole_masses_by_direction_mₑ": {"along b": 40, "along a": 40, "normal to the ab plane": "over 50"}, "hole_density_of_states_mass_mₑ": 14, "effective_density_of_valence_states_at_300_K_per_cm3": 1.3e+21, "valence_top_at": "zone-boundary point k = (0, 0, 0.5)", "distance_to_the_next_valence_band_of_its_spin_eV": 0.0, "distance_to_the_valence_top_of_the_other_spin_eV": 2.03}, "ground_state": {"method": "r²SCAN+rVV10", "program": "dft", "energy_above_hull_meV_per_atom": 6, "magnetic_order": "ferromagnetic", "kind_of_order_is_decided_in_this_method": false}, "notes_on_the_results": {"notes": ["Holes, whose edge lies at the zone-boundary point k = (0, 0, 0.5): 39.9 mₑ along b, 40.5 along a and 1700 normal to the ab plane, with a harmonic mean of 60. Their density-of-states mass, that of one band with both spins which would hold as many carriers as all their valleys do, is 13.7 mₑ. At the edge's own wavevector, the next band of its spin lies 0.10 eV lower. Among the states within 0.1 eV of the edge, that vertical distance falls to zero. The other spin's edge lies about 2.03 eV lower.", "HSE06 puts the valence top at Γ, so the holes' masses may differ from these.", "The gap of these bands, 0.60 eV, is well under HSE06's, 2.79, so their edges may be other states than the real ones, or have other shapes.", "The conduction band may be cerium's 4f, which r²SCAN misplaces.", "The remaining notes are on the crystal's structure and ground state.", "The magnetic order is undecided, since the lowest states are too close to rank with confidence.", "The gap depends on the order: in r²SCAN+rVV10 and on the same k-points, another state, with opposed spins and no net moment, has a gap that is 0.09 eV wider."]}, "run_times": {"this_property": ["r²SCAN+rVV10 single point with band energies, 6 runs (12 atoms, 100 k-points, spin-polarised): from 50 s (bands at 55 k-points) to 2.5 min (bands at 320 k-points) on 16 vCPUs, summing to 11 min.", "BoltzTraP2, band interpolation and Boltzmann transport (12 atoms, 10 bands, 534 irreducible k-points): 6 s on 4 vCPUs (AMD EPYC).", "Together these used 2.9 vCPU-hours."]}}